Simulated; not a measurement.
{"formula": "Mg2Co5InB2", "space_group": "P4/mbm", "property": "magnetic ground state among collinear orders", "method": {"name": "r²SCAN", "program": "dft", "known_error": "On metals of V to Ni other than oxides and halides in our tests, it told rightly whether a magnet has a net moment or is an antiferromagnet in 82 of 96, made strong magnets' net moments 14% too large on average, and gave moments to 13 of 22 that have no magnetic order. Its competing phases and elements may have used any of our builds. Put on one zero, their energies agreed within 0.13 meV per atom in nine of ten, but about one magnetic run in fifty ended in another state."}, "notes": ["The moments are spins alone, and a site's is that within a sphere whose radius is about 0.4 of its atom's shortest bond.", "A label such as Co1 counts that element's sites, in the structure's order.", "r²SCAN puts the magnetic metals Cr, Fe and Co too low in energy beside many of their compounds, so one that has been made can seem unstable, most of all where that element is among its competing phases.", "Plain r²SCAN's moments in the antiferromagnetic metals that we tested were about right where the measured ones are large, but 1 to 2 μB too high where those are about 2 μB or less. Plain r²SCAN also gives moments, small or large, to many metals that have no magnetic order."], "caution": "Some of these results are doubtful; see the notes after them.", "structure": {"cell": {"a": 8.933, "c": 2.884}, "sites": [["Mg", "4g", 0.1775, 0.6775, 0], ["Co", "2c", 0, 0.5, 0.5], ["Co", "8j", 0.0693, 0.2327, 0.5], ["In", "2a", 0, 0, 0], ["B", "4g", 0.3805, 0.8805, 0]], "relaxed_in": "r²SCAN", "starting_structure": "a calculated one from the Alexandria database"}, "values": {"magnetic_order": "antiferromagnetic", "kind_of_order_is_decided_in_this_method": false, "net_moment_μB_per_formula_unit": 0.0, "site_moments_μB": {"Co1": [0.63, -0.63], "Co2": [0.66, -0.66]}, "list_of_orders": [{"order": "the ground state's order (spins opposed in all of the Co1–Co2 pairs at 2.47 Å, all of the Co2–Co2 pairs at 3.07 Å and all of the Co1–Co1 pairs at 6.33 Å)", "energy_meV_per_magnetic_atom": -8.9}, {"order": "spins opposed in 5/8 of the Co1–Co2 pairs at 2.47 Å, 3/4 of the Co2–Co2 pairs at 3.07 Å and none of the Co1–Co1 pairs at 6.33 Å", "energy_meV_per_magnetic_atom": -4.1}, {"order": "spins opposed in 3/4 of the Co1–Co2 pairs at 2.47 Å, half of the Co2–Co2 pairs at 3.07 Å and none of the Co1–Co1 pairs at 6.33 Å (0.2 to 0.6 μB on Co)", "energy_meV_per_magnetic_atom": -4.0}, {"order": "spins opposed in all of the Co1–Co2 pairs at 2.47 Å, none of the Co2–Co2 pairs at 3.07 Å and none of the Co1–Co1 pairs at 6.33 Å (0.3 to 0.7 μB on Co)", "energy_meV_per_magnetic_atom": 0}]}, "ground_state": {"method": "r²SCAN", "program": "dft", "energy_above_hull_meV_per_atom": 76}, "notes_on_the_results": {"notes": ["By their coarse meshes of k-points, the list's energies can be several meV off.", "The magnetic order is undecided, since the lowest states are too close to rank with confidence. One of them has a net moment of 0.7 μB per formula unit, and the values are for another. Spins are opposed in all of the Co1–Co2 pairs at 2.47 Å and in none of the Co2–Co2 pairs at 2.50 Å.", "This is the lowest state found from 79 collinear starts. The list's distances and energies, per Co, are from rougher runs with fewer k-points, on the structure relaxed from parallel spins. With the two compared states relaxed and with the full k-points, this state lies 10.7 meV per Co below the state that parallel spins led to. Some spins of a parallel start turned over by themselves, so there is no relaxed parallel state to compare with. The list leaves out further states, from −3.9 up."]}}